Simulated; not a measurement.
{"formula": "Na3Ca2PuO6", "space_group": "C2/m", "property": "magnetic ground state among collinear orders", "method": {"name": "r²SCAN+U (U = 1 eV on Pu)", "program": "dft", "known_error": "Our tests don't give its error for the magnetic order of a compound of Np or Pu, and it can choose the wrong order, or give one to a crystal that really has none."}, "notes": ["The moments are spins alone, and a site's is that within a sphere whose radius is about 0.4 of its atom's shortest bond.", "A label such as O1 counts that element's sites, in the structure's order.", "The values with spin–orbit coupling rest on a further run, with no atom moved and the spins started along c. All the others leave it out. A small change in an actinide's spin doesn't show that the coupling matters little.", "The moments on plutonium are the spins alone, without the orbital moment, which opposes the spin and is usually as large or larger. The real moments on plutonium, and their order, may be quite different, or they may vanish."], "caution": "Some of these results are doubtful; see the notes after them.", "structure": {"cell": {"a": 5.887, "b": 10.195, "c": 5.816, "beta": 109.89}, "sites": [["Na", "2a", 0, 0, 0], ["Na", "4g", 0, 0.3319, 0], ["Ca", "4h", 0, 0.1669, 0.5], ["Pu", "2d", 0, 0.5, 0.5], ["O", "4i", 0.2649, 0, 0.7122], ["O", "8j", 0.2267, 0.3459, 0.7182]], "relaxed_in": "r²SCAN+U (U = 1 eV on Pu)", "starting_structure": "a calculated one from the Alexandria database"}, "values": {"magnetic_order": "ferromagnetic", "kind_of_order_is_decided_in_this_method": false, "net_moment_μB_per_formula_unit": 3.0, "magnetisation_T": 0.21, "site_moments_μB": {"Pu": 2.79, "O1": -0.03, "O2": -0.03}, "with_spin_orbit": {"sizes_of_spin_moments_μB": {"Pu": 2.6}, "net_spin_moment_μB_per_formula_unit": 2.84}, "without_it_on_the_same_k_points": {"sizes_of_spin_moments_μB": {"Pu": 2.79}, "net_spin_moment_μB_per_formula_unit": 3.0}, "list_of_orders": [{"order": "spins opposed in none of the Pu–Pu pairs at 5.82 Å, 2/3 at 5.89 Å and all at 6.72 Å", "energy_meV_per_magnetic_atom": -0.1}, {"order": "parallel spins", "energy_meV_per_magnetic_atom": 0}, {"order": "spins opposed in all of the Pu–Pu pairs at 5.82 Å, 2/3 at 5.89 Å and all at 6.72 Å", "energy_meV_per_magnetic_atom": 0.0}, {"order": "spins opposed in none of the Pu–Pu pairs at 5.82 Å, 2/3 at 5.89 Å and none at 6.72 Å", "energy_meV_per_magnetic_atom": 0.0}]}, "ground_state": {"method": "r²SCAN+U", "program": "dft", "energy_above_hull_meV_per_atom": 0}, "notes_on_the_results": {"notes": ["By their coarse meshes of k-points, the list's energies can be several meV off.", "The lowest orders that were compared lie within 1 meV per magnetic atom of each other, so in this method the crystal would order only below about 10 K, if at all, unless other pairs of spins couple more strongly.", "The magnetic order is undecided, since the lowest states are too close to rank with confidence. One of them has opposed spins and no net moment, and the values are for another.", "No state is clearly lower than this one, of those found from seven collinear starts. The list's distances and energies, per Pu, are from rougher runs with fewer k-points, on the structure relaxed from parallel spins. With the full k-points, and relaxed only where that promised a gain, the best other state lies 0.2 meV per Pu lower. That is so slight that parallel spins are shown by convention. In the rougher runs, an opposed order at 0.0 meV per Pu has a gap in r²SCAN+U that is 0.07 eV wider than parallel spins'. The list leaves out further states, from 0.0 up.", "The electrons with a U may settle in several states, and this is the lowest that a search found in this cell. A run that starts from free atoms' orbitals, with high parallel spins, ends instead in another insulating state. That lies 10 meV per atom above the lowest state that a search of the orbitals finds, with both on a starting guess that a learned potential had relaxed and DFT hadn't."]}}